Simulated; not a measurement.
{"formula": "Ce3N4", "space_group": "R-3m", "property": "refractive index and optical absorption", "method": {"name": "r²SCAN by independent particles, moved to HSE06's gap, without excitons, local fields, phonons or spin–orbit coupling", "program": "dft", "known_error": "In our tests on 54 crystals with direct gaps over 1.2 eV, it missed the refractive index measured below the gap by 3% on average, while Abbe numbers were about a quarter too high, and absorption near the edge was often only half the measured."}, "notes": ["r²SCAN misplaces the f levels of Ce, so the transitions from or to them are unreliable.", "The onsets share the error of HSE06's gap. In our three tests on gaps that end in an empty f level, HSE06 without spin–orbit coupling lay 0 to 1.1 eV above the measured optical gap.", "Coordinates of k are in the reciprocal axes of the conventional cell.", "The remaining notes are on the crystal's structure and ground state.", "The gap in r²SCAN is typically 20 to 30% too narrow, by our tests."], "caution": "Some of these results are doubtful; see the notes after them.", "structure": {"cell": {"a": 3.749, "c": 26.481}, "sites": [["Ce", "3a", 0, 0, 0], ["Ce", "6c", 0, 0, 0.2225], ["N", "6c", 0, 0, 0.1319], ["N", "6c", 0, 0, 0.3772]], "relaxed_in": "r²SCAN", "starting_structure": "a calculated one, made by putting other elements into a structure from the Materials Project or the Crystallography Open Database and relaxing it with the learned potential PET-OMat"}, "values": {"refractive_index_at_long_wavelengths": 3.16, "electronic_permittivity": 10.0, "refractive_index_at_589_nm": 3.77, "refractive_index_at_589_nm_by_polarisation": {"across c": 3.82, "along c": 3.68}, "birefringence_at_long_wavelengths": 0.173, "birefringence_at_589_nm": 0.144, "abbe_number": null, "onset_of_direct_absorption_at_1_per_μm_eV": 2.29, "onset_above_band_gap_eV": 0.22, "onset_of_direct_absorption_at_10_per_μm_eV": 2.51, "direct_absorption_at_589_nm_per_μm": 0, "efficiency_of_an_ideal_solar_cell_0.5_μm_thick_by_direct_absorption_percent": 14.6}, "ground_state": {"method": "r²SCAN", "program": "dft", "energy_above_hull_meV_per_atom": 0, "magnetic_order": "none"}, "notes_on_the_results": {"notes": ["Every transition is moved up by 1.02 eV, which makes the least direct gap 2.29 eV, as in HSE06. The band gap in HSE06 is 2.07 eV, and without phonons nothing is absorbed between the two.", "The transition across r²SCAN's least direct gap, at a point near k = (0.33, 0.33, 0), is weak: its Kane energy 2|p|²/m is 0.09 eV, as a mean over polarisations (0.00 across c and 0.26 along c). No transition at that point up to 3.0 eV higher has a mean Kane energy of 1 eV.", "The polarisations' onsets lie close together: their spread, from where one reaches 1 per μm to where all do, is 0.03 eV.", "Up to 9 eV, the mean ε₂, smoothed by 0.1 eV, has a peak of 15 at 3.0 eV.", "The mean index rises by 1.0914 from 656 to 486 nm, for an Abbe number of 2.5, which doesn't count, since the crystal absorbs at or near those wavelengths.", "Sunlight (AM1.5G) offers 13.0 mA/cm² above the band gap of 2.07 eV, of which a film 500 nm thick on a mirror, with no reflection at its front, absorbs 9.0 by direct transitions. With only the radiative loss of a perfect absorber with that gap, a film's efficiency would be 14.6%.", "Spin–orbit coupling, which is left out, narrows the band gap by 0.06 eV, and may move the onsets by as much."]}, "run_times": {"this_property": ["HSE06 single point with band energies (7 atoms, 147 k-points, bands at 5 k-points): 65 s on 16 vCPUs (AMD EPYC).", "r²SCAN single point with independent-particle optics (7 atoms, 200 k-points, 88 bands, k·p interpolation between the k-points): 31 s on 4 vCPUs (AMD EPYC).", "r²SCAN single point with independent-particle optics (7 atoms, 200 k-points, 1 k-point for the optics, 46 empty bands): 10 s on 4 vCPUs (AMD EPYC).", "Together these used 20 vCPU-minutes."]}}